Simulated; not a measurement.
{"formula": "RbGe", "space_group": "I4_1/acd", "property": "orbital make-up of the electronic states", "method": {"name": "r²SCAN, with Löwdin's projections of the states", "program": "our DFT code", "known_error": "In our tests on 61 crystals, our DFT code and VASP agreed within 0.05 eV on a centre and 1 point on a share nine times in ten, but another choice of orbitals often changes a share by 10 to 60% of itself, and typically moves a centre by 0.1 eV, or by 0.3 for an early metal's d and 0.7 for a metal's p."}, "notes": ["Our DFT code projects the states on free atoms' orbitals, made orthogonal by Löwdin's method, and our own script averages over energy, so counts and shares are approximate.", "A shell's centre is the mean energy of the middle 80% of its filled states, over all its element's atoms, and its marks are the means around their 10% and 90% points. Its count includes its share of the bonds, so a formally empty shell has one too.", "Energies are from the valence-band top, and states are counted down to −17 eV. A shell may have gaps between its marks, so its centre is a mean and needn't be a level. Weight in a distant band can pull a mark far out, and the centre too.", "The shares of the highest filled and the lowest empty state are means over any states that are degenerate with them. Those within 0.3 eV can differ, since a flatter band nearby can outweigh that state.", "These states are calculated without spin–orbit coupling, which would split Rb 4p.", "The remaining notes are on the crystal's structure and ground state.", "A real form can lie above another if it is made at high pressure or temperature. DFT can also misrank two forms, as r²SCAN puts rutile above anatase, and hcp Co above bcc.", "The gap in r²SCAN is typically 20 to 30% too narrow, by our tests."], "caution": "Some of these results are doubtful; see the notes after them.", "structure": {"origin_choice": 2, "cell": {"a": 11.1, "c": 18.075}, "sites": [["Rb", "16e", 0.143, 0, 0.25], ["Rb", "16f", 0.1208, 0.3708, 0.125], ["Ge", "32g", 0.0611, 0.1513, 0.425]], "relaxed_in": "r²SCAN", "starting_structure": "a calculated one from the Materials Project"}, "values": {"filled_shells": {"Rb 4p": {"electrons_per_atom": 6.0, "centre_eV": -12.39, "lower_mark_eV": -12.8, "upper_mark_eV": -12.1}, "Ge 4s": {"electrons_per_atom": 1.6, "centre_eV": -6.94, "lower_mark_eV": -10.8, "upper_mark_eV": -3.6}, "Ge 4p": {"electrons_per_atom": 3.0, "centre_eV": -1.51, "lower_mark_eV": -7.2, "upper_mark_eV": -0.3}}, "shares_within_0.3_eV_of_the_valence_band_top_percent": {"Ge 4p": 94, "Ge 4s": 1, "the rest": 5}, "shares_within_0.3_eV_of_the_conduction_band_bottom_percent": {"Ge 4p": 27, "Ge 4s": 12, "the rest": 61}, "shares_of_the_highest_filled_state_percent": {"Ge 4p": 96, "the rest": 3}, "shares_of_the_lowest_empty_state_percent": {"Ge 4p": 16, "Ge 4s": 15, "the rest": 69}}, "ground_state": {"method": "r²SCAN", "program": "our DFT code", "energy_above_hull_meV_per_atom": 10, "magnetic_order": "none"}, "notes_on_the_results": {"notes": ["The highest energy at which Rb 4p holds most of the states is −12.07 eV, and the next band begins 1.05 eV above that.", "The rest of the states lies in shells that aren't named, such as most elements' outer s, or in no orbital, as between the atoms. At the conduction-band bottom it is so large that the named shells are a poor description. Most metals' empty p shells aren't projected on, so their neighbours' counts and shares take in part of that weight.", "The remaining notes are on the crystal's structure and ground state.", "The crystal lies 10 meV per atom above another structure of this formula, a measured one (COD 8102918) in space group P-43n."]}, "run_times": {"this_property": ["Our DFT code, r²SCAN single point with density of states (32 atoms, 3×3×3 k-mesh, 6×6×6 k-mesh for the density of states): 2.3 min on 16 vCPUs (Intel Xeon)."]}}